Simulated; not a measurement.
{"formula": "K2AuAsS4", "space_group": "P2_1/m", "property": "refractive index and optical absorption", "method": {"name": "r²SCAN+rVV10 by independent particles, moved to HSE06's gap, without excitons, local fields, phonons or spin–orbit coupling", "program": "dft", "known_error": "In our tests on 54 crystals with direct gaps over 1.2 eV, it missed the refractive index measured below the gap by 3% on average, while Abbe numbers were about a quarter too high, and absorption near the edge was often only half the measured."}, "notes": ["Local fields, which are strong in a molecule or a molecular ion, would lower the index most along its bonds, and can halve the birefringence. If p, d or f levels of Au form a band edge, spin–orbit coupling mixes them, which can brighten a weak or forbidden transition, though not one that parity forbids, and can shrink the spread between polarisations.", "The onsets share the error of HSE06's gap. In our tests on 150 semiconductors to which it gave 1 to 4 eV, HSE06 missed the measured gap by 0.3 eV on average, and was up to about 1 eV too narrow in ionic ones.", "Coordinates of k are in the reciprocal axes of the conventional cell."], "caution": "Some of these results are doubtful; see the notes after them.", "values": {"refractive_index_at_long_wavelengths": 2.22, "electronic_permittivity": 4.91, "refractive_index_at_589_nm": 2.44, "refractive_index_at_589_nm_by_polarisation": {"at 13° from a": 2.2, "at 15° from c": 2.39, "along b": 2.7}, "birefringence_at_long_wavelengths": 0.18, "birefringence_at_589_nm": 0.504, "abbe_number": null, "onset_of_direct_absorption_at_1_per_μm_eV": 2.11, "onset_above_band_gap_eV": 0.33, "onset_of_direct_absorption_at_10_per_μm_eV": 3.58, "direct_absorption_at_589_nm_per_μm": 0.95, "efficiency_of_an_ideal_solar_cell_0.5_μm_thick_by_direct_absorption_percent": 19.0}, "structure": {"cell": {"a": 6.48, "b": 6.84, "c": 9.457, "beta": 91.64}, "sites": [["K", "2e", 0.1971, 0.25, 0.5352], ["K", "2e", 0.5486, 0.25, 0.1622], ["Au", "2a", 0, 0, 0], ["As", "2e", 0.7183, 0.25, 0.7195], ["S", "2e", 0.4368, 0.25, 0.8319], ["S", "2e", 0.6894, 0.25, 0.4935], ["S", "4f", 0.0985, 0.0159, 0.2349]], "relaxed_in": "r²SCAN+rVV10", "starting_structure": "a calculated one from the Materials Project"}, "ground_state": {"method": "r²SCAN+rVV10", "program": "dft", "energy_above_hull_meV_per_atom": 0, "magnetic_order": "none"}, "notes_on_the_results": {"notes": ["Every transition is moved up by 0.73 eV, which makes the least direct gap 1.78 eV, as in HSE06. That is also its band gap.", "The transition across r²SCAN+rVV10's least direct gap, at the zone-boundary point k = (0.5, 0, −0.5), is weak: its Kane energy 2|p|²/m is 0.05 eV, as a mean over polarisations. The first transition at that point whose mean Kane energy is 1 eV or more lies 0.77 eV higher.", "Direct absorption that is under 1 per μm, but can still matter in a thick piece, begins at the least direct gap of 1.78 eV.", "Some polarisation reaches 1 per μm at 1.95 eV, and at 2.89 eV all of them do, a spread of 0.94 eV. The first polarisation lies along b and the last at 18° from c, 90° apart.", "Up to 9 eV, the mean ε₂, smoothed, has peaks of 6.1 at 5.8 eV, 6.2 at 7.0 eV and 6.1 at 7.7 eV.", "Light of 589 nm lies above the direct gap, so the index there is the real part of a complex one, which we haven't tested and which can change fast with the wavelength. The mean index rises by 0.0860 from 656 to 486 nm, for an Abbe number of 16.7, which doesn't count, since the crystal absorbs at or near those wavelengths.", "Sunlight (AM1.5G) offers 20.1 mA/cm² above the band gap of 1.78 eV, of which a film 500 nm thick on a mirror, with no reflection at its front, absorbs 14.0. With only the radiative loss of a perfect absorber with that gap, a film's efficiency would be 19.0%.", "Spin–orbit coupling, which is left out, narrows the least direct gap by 0.05 eV, and may move the onsets by as much.", "The remaining notes are on the crystal's structure and ground state.", "At its size, the gap in r²SCAN+rVV10 is typically 20 to 40% too narrow, by our tests, and can be under half the real one."]}, "run_times": {"this_property": ["HSE06 single point with band energies (16 atoms, 36 k-points, bands at 2 k-points): 38 s on 16 vCPUs (AMD EPYC).", "r²SCAN+rVV10 single point with independent-particle optics, 2 runs (16 atoms, 48 k-points): 37 s (1 k-point for the optics, 25 empty bands) and 9.6 min (76 empty bands) on 4 vCPUs (AMD EPYC).", "Together these used 51 vCPU-minutes."]}}